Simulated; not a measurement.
{"formula": "HfFeSi", "space_group": "Pnma", "property": "electric field gradients and quadrupole couplings", "method": {"name": "r²SCAN", "program": "dft", "known_error": "In our tests on 74 crystals, none a known magnet or with a U, 83 quadrupole couplings lay typically 10% from the measured ones, but small ones can be far off, and in four salts with nearly degenerate d orbitals Fe's Mössbauer splittings were mostly 1.6 to 3 times too large."}, "notes": ["The gradients are for atoms at rest. Vzz is the tensor's principal value of largest size. A coupling is the size of eQVzz/h, for the isotope's tabulated quadrupole moment Q (Stone, IAEA, INDC(NDS)-0833, 2021).", "Spin–orbit coupling is left out, which can move the gradients at and beside Hf. In our tests it moved some heavy elements' by next to nothing, and Bi's in Bi₂Se₃ by over half.", "The gradients are those of the magnetic state, whose order, uneven filling of the orbitals or slight distortion can give a site a gradient or an asymmetry that the structure's symmetry forbids. Where it makes a site's atoms differ, the largest is given. An NQR line leaves out the hyperfine field of that order, which would split it.", "The remaining notes are on the crystal's structure and ground state.", "r²SCAN can give a metal moments that are too large, or that the real one lacks, and can choose the wrong order."], "caution": "Some of these results are doubtful; see the notes after them.", "structure": {"cell": {"a": 6.523, "b": 3.618, "c": 7.575}, "sites": [["Hf", "4c", -0.0339, 0.25, 0.1757], ["Fe", "4c", 0.3687, 0.25, 0.9398], ["Si", "4c", 0.236, 0.25, 0.6265]], "relaxed_in": "r²SCAN", "starting_structure": "a calculated one from the Materials Project"}, "values": {"sites": {"Hf": {"Vzz_1e21_V_per_m2": -5.99, "asymmetry": 0.24, "Vzz_axis": "along c", "isotope": "177Hf", "quadrupole_coupling_size_MHz": 488, "highest_NQR_line_MHz": 104}, "Fe": {"Vzz_1e21_V_per_m2": 2.33, "asymmetry": 0.18}, "Si": {"Vzz_1e21_V_per_m2": 1.08, "asymmetry": 0.12}}}, "ground_state": {"method": "r²SCAN", "program": "dft", "energy_above_hull_meV_per_atom": 0, "magnetic_order": "ferromagnetic"}, "notes_on_the_results": {"notes": ["At Fe and Si, a coarser mesh of k-points may change the gradient by up to a quarter, or by 0.04 × 10²¹ V/m² where it is small."]}, "run_times": {"this_property": ["r²SCAN single point with electric field gradients, 2 runs (12 atoms, spin-polarised): 41 s (500 k-points) and 95 s (1,008 k-points) on 16 vCPUs."]}}